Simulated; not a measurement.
{"material": "amorphous SiO₂/largely crystalline HfO₂ with an oxide layer of 50% Ba and 50% Tl", "family": "dipole layers between amorphous silica and largely crystalline hafnia", "design": {"dopant": "Tl", "codopant": "Ba", "share": 50}, "added_cations_1e14_per_cm2": {"Ba": 3.63, "Tl": 3.63}, "method": "Learned potentials made this structure. NEP89 quenched the two films, and PET-MAD relaxed them, and then, with every mass set to 25 u, melted the middle of the stack at 5000 K, held it at 3200 K for 4.5 ps, cooled it to 1400 K in 9 ps and then to 100 K, and relaxed it. r²SCAN at 500 eV (PAW, Γ point, dipole correction) then relaxed it for up to 12 steps, towards 0.12 eV/Å. Atoms tagged 0 stayed where the potentials put them, and those tagged 2 moved as one body. The undoped stacks' and crystalline oxides' values were calculated beforehand in the DFT code, with the same PAW files. A threshold shift is the vacuum step of a blank, which is the same stack with a layer of HfO₂, less this stack's.", "check_against_measurements": "This method missed its check: for six elements, differences between mean shifts were 0.32 V off, where 0.25 was allowed and predicting no change gives 0.44. That supports a large change's direction, and not its size. The other quantities are unchecked. No measured shift was compared for Ba. No measured shift was compared for Tl.", "limits": "There is no silicon channel, gate metal or fixed charge, and the layer was put at the interface by hand. The potentials have no explicit long-range electrostatics. PET-MAD's energies favour large dipoles more than r²SCAN's do, so it probably exaggerates differences between layers. The slab's free faces can set its gap. The melt's height is fixed by an assumed volume for each oxide, which the added thickness mostly repeats.", "note": "This is one small glass. Its step scatters from glass to glass by 0.6 to 1.2 V, depending on the layer, so only the mean of many is a prediction. A state's shares are as the DFT code divides it among the atoms, and another division would give other shares.", "zero_of_the_shifts": "The blank only adds HfO₂ to HfO₂, which should shift nothing, yet its vacuum step lies 0.26 ± 0.05 V from that of the stack with no layer, for an unknown cause. So the zero of these shifts is unsure by about that much, and those from the blank were mostly more negative than the measured ones.", "threshold_shift_of_all_cells_V": {"mean": -1.198, "standard_error": 0.087, "cells": 123, "mean_from_the_stack_with_no_layer": -0.944}, "r2SCAN": {"vacuum_step_hafnia_less_silica_eV": -1.05, "slab_gap_eV": 2.97, "highest_filled_state_shares": {"O": 0.64, "Si": 0.01, "Hf": 0.02, "Tl": 0.31, "Ba": 0.01}, "lowest_empty_state_shares": {"O": 0.41, "Si": 0.25, "Hf": 0.0, "Tl": 0.34, "Ba": 0.01}, "threshold_shift_V": 0.276, "largest_force_left_eV_per_angstrom": 0.06, "dopants": {"Ba": {"effective_coordination_number": 5.77, "oxygen_bond_angstrom": 2.7, "share_of_its_oxygens_on_Si": 0.33, "share_of_its_oxygens_on_Hf": 0.76}, "Tl": {"effective_coordination_number": 3.9, "oxygen_bond_angstrom": 2.594, "share_of_its_oxygens_on_Si": 0.6, "share_of_its_oxygens_on_Hf": 0.53}}, "Si_O_Si_bridges": 43, "oxygens_on_one_Si": 9, "O_O_bonds": 0}, "structure_from_the_learned_potentials": {"cell_angstrom": [10.5, 10.5, 29.0], "elements": "O O O O O O Si O O O O Si O Si O O O O O O Si Si O O O Si O O Si Si O O Si O O O Si Si O O O Si O Si O Si O O O O O Si Si Si O O Si Si O Si O Si O Si O O O Si O O O Si O O O Hf O O O Hf Hf Hf O O O Hf Hf O O O O O O O O O O O Hf O O Hf O Hf O Hf O O Hf Hf O O Hf O O Hf Hf Hf O O O O O Hf Hf Hf O O O O O O Hf O O O Hf Hf O O Hf Hf O O O Tl O O O O O Tl Ba Ba Ba Tl Tl Ba", "tags": "10001101011011010100010001101011110100110100101110011000110110110010001012112222121121221212222111111221211221212112211222212111121221121112221211111111111111", "positions_angstrom": [[1.937, 7.746, 12.607], [0.661, 9.747, 7.996], [6.392, 0.08, 5.731], [7.056, 6.276, 7.62], [10.126, 0.592, 12.7], [6.673, 4.366, 9.533], [3.548, 4.322, 8.242], [0.978, 0.669, 10.359], [1.014, 5.761, 5.373], [1.947, 8.85, 10.219], [1.974, 7.022, 15.152], [2.032, 4.522, 5.672], [6.901, 5.817, 11.792], [6.872, 9.529, 9.784], [0.21, 8.219, 5.878], [6.115, 0.398, 10.271], [8.786, 9.761, 6.72], [3.68, 5.401, 9.421], [6.623, 9.384, 8.145], [3.448, 2.837, 8.89], [7.683, 5.137, 8.551], [5.992, 7.19, 11.806], [4.848, 4.446, 7.273], [6.923, 8.059, 5.795], [3.56, 4.6, 5.02], [10.354, 5.885, 9.306], [7.479, 3.122, 11.757], [0.083, 6.417, 7.784], [1.618, 10.116, 9.287], [8.781, 2.547, 7.745], [2.253, 0.9, 12.89], [2.454, 4.734, 11.598], [6.921, 8.881, 14.361], [7.118, 8.054, 15.758], [0.452, 0.403, 5.617], [0.418, 4.429, 9.834], [10.4, 6.648, 6.174], [6.131, 1.59, 6.298], [4.446, 6.631, 11.635], [0.312, 9.01, 14.307], [1.228, 3.154, 5.223], [0.852, 4.318, 11.43], [7.602, 1.926, 6.857], [0.953, 1.858, 6.184], [0.622, 6.772, 10.389], [5.069, 4.354, 5.666], [8.757, 5.874, 9.527], [6.327, 8.18, 10.573], [8.426, 9.848, 10.08], [2.431, 1.623, 6.793], [10.278, 2.245, 7.238], [1.015, 1.158, 11.925], [9.81, 9.526, 13.121], [3.51, 1.493, 7.985], [5.62, 2.829, 5.346], [5.017, 1.381, 7.451], [1.798, 8.269, 14.159], [6.594, 4.32, 11.183], [8.871, 6.285, 5.688], [3.878, 5.236, 11.023], [10.182, 8.682, 11.805], [7.275, 6.494, 6.029], [4.975, 4.092, 11.424], [1.053, 8.018, 11.278], [2.263, 4.556, 7.284], [8.531, 4.134, 7.613], [2.878, 9.383, 14.606], [10.399, 9.663, 6.55], [6.222, 5.468, 5.274], [3.064, 0.186, 8.795], [6.038, 10.18, 14.737], [7.186, 9.444, 6.61], [8.305, 9.38, 13.636], [3.966, 10.24, 23.968], [0.361, 7.068, 20.304], [9.671, 8.75, 20.038], [9.202, 2.594, 21.966], [7.462, 7.8, 23.922], [7.468, 10.243, 23.971], [5.713, 3.841, 23.55], [5.836, 5.924, 19.506], [7.464, 1.183, 22.445], [1.953, 8.366, 18.21], [4.205, 3.909, 19.903], [3.963, 2.547, 23.918], [2.58, 0.866, 15.12], [3.968, 6.428, 22.445], [9.215, 0.064, 22.157], [4.358, 1.684, 15.463], [3.962, 4.991, 23.976], [7.736, 9.23, 19.781], [2.208, 2.587, 21.965], [0.468, 4.987, 23.98], [9.21, 7.841, 21.965], [5.717, 0.064, 22.153], [0.679, 2.731, 11.771], [8.693, 5.417, 18.001], [5.84, 2.448, 17.826], [2.459, 0.04, 19.085], [7.653, 6.296, 20.394], [8.838, 2.99, 18.555], [5.717, 9.093, 23.543], [5.711, 2.591, 21.962], [7.358, 3.887, 17.48], [7.463, 4.992, 23.98], [6.206, 1.097, 16.278], [5.965, 7.807, 18.688], [0.458, 2.545, 23.921], [9.212, 3.842, 23.555], [5.707, 9.728, 19.921], [5.716, 5.312, 22.161], [4.175, 0.987, 20.212], [7.465, 6.431, 22.45], [0.304, 4.258, 20.385], [3.726, 9.078, 19.856], [2.219, 9.09, 23.543], [0.469, 6.425, 22.448], [7.53, 8.857, 17.62], [1.872, 2.069, 19.07], [2.224, 7.836, 21.958], [7.457, 2.549, 23.923], [3.972, 7.798, 23.916], [9.216, 5.315, 22.168], [2.358, 7.324, 19.79], [3.965, 1.178, 22.443], [2.17, 3.776, 19.967], [0.983, 1.966, 15.33], [7.954, 0.094, 16.758], [0.564, 10.195, 19.908], [0.473, 7.796, 23.915], [9.448, 8.458, 18.062], [2.216, 5.309, 22.158], [9.216, 9.094, 23.548], [2.55, 0.223, 17.119], [6.946, 1.038, 20.338], [0.466, 10.236, 23.974], [8.96, 4.602, 19.841], [5.627, 2.467, 19.833], [7.448, 2.749, 15.805], [2.213, 0.061, 22.154], [0.464, 1.177, 22.448], [2.214, 3.841, 23.551], [6.91, 4.055, 19.715], [5.718, 7.84, 21.958], [6.152, 7.935, 13.243], [3.743, 3.852, 16.998], [2.158, 5.515, 18.822], [4.103, 6.484, 20.397], [5.714, 10.211, 17.911], [0.087, 4.985, 12.663], [5.825, 5.265, 17.603], [5.0, 1.154, 12.345], [4.108, 8.235, 16.633], [0.334, 6.56, 17.097], [9.204, 3.0, 13.749], [8.093, 1.511, 9.949], [2.135, 4.716, 14.203], [10.195, 1.188, 17.456]]}, "structure_after_r2SCAN": {"cell_angstrom": [10.5, 10.5, 29.0], "elements": "O O O O O O Si O O O O Si O Si O O O O O O Si Si O O O Si O O Si Si O O Si O O O Si Si O O O Si O Si O Si O O O O O Si Si Si O O Si Si O Si O Si O Si O O O Si O O O Si O O O Hf O O O Hf Hf Hf O O O Hf Hf O O O O O O O O O O O Hf O O Hf O Hf O Hf O O Hf Hf O O Hf O O Hf Hf Hf O O O O O Hf Hf Hf O O O O O O Hf O O O Hf Hf O O Hf Hf O O O Tl O O O O O Tl Ba Ba Ba Tl Tl Ba", "tags": "10001101011011010100010001101011110100110100101110011000110110110010001012112222121121221212222111111221211221212112211222212111121221121112221211111111111111", "positions_angstrom": [[1.871, 7.757, 12.556], [0.661, 9.747, 7.996], [6.392, 0.08, 5.731], [7.056, 6.276, 7.62], [9.959, 0.574, 12.544], [6.633, 4.37, 9.488], [3.548, 4.322, 8.242], [0.883, 0.705, 10.243], [1.014, 5.761, 5.373], [1.922, 8.88, 10.208], [1.845, 7.1, 15.083], [2.032, 4.522, 5.672], [6.789, 5.827, 11.731], [6.776, 9.531, 9.783], [0.21, 8.219, 5.878], [6.021, 0.422, 10.189], [8.786, 9.761, 6.72], [3.639, 5.42, 9.397], [6.623, 9.384, 8.145], [3.448, 2.837, 8.89], [7.683, 5.137, 8.551], [5.854, 7.184, 11.737], [4.848, 4.446, 7.273], [6.923, 8.059, 5.795], [3.56, 4.6, 5.02], [10.333, 5.875, 9.282], [7.408, 3.122, 11.682], [0.083, 6.417, 7.784], [1.608, 10.132, 9.263], [8.781, 2.547, 7.745], [2.088, 0.893, 12.753], [2.372, 4.641, 11.52], [6.752, 8.952, 14.2], [6.92, 8.159, 15.616], [0.452, 0.403, 5.617], [0.353, 4.397, 9.759], [10.4, 6.648, 6.174], [6.131, 1.59, 6.298], [4.316, 6.602, 11.618], [0.156, 9.016, 14.182], [1.228, 3.154, 5.223], [0.758, 4.299, 11.358], [7.602, 1.926, 6.857], [0.953, 1.858, 6.184], [0.67, 6.733, 10.336], [5.069, 4.354, 5.666], [8.74, 5.889, 9.533], [6.181, 8.173, 10.505], [8.316, 9.838, 10.168], [2.431, 1.623, 6.793], [10.278, 2.245, 7.238], [0.846, 1.166, 11.808], [9.665, 9.507, 12.963], [3.51, 1.493, 7.985], [5.62, 2.829, 5.346], [5.017, 1.381, 7.451], [1.671, 8.331, 14.072], [6.512, 4.322, 11.131], [8.871, 6.285, 5.688], [3.789, 5.203, 10.994], [10.108, 8.635, 11.687], [7.275, 6.494, 6.029], [4.902, 4.071, 11.37], [1.014, 8.01, 11.215], [2.263, 4.556, 7.284], [8.531, 4.134, 7.613], [2.707, 9.478, 14.51], [10.399, 9.663, 6.55], [6.222, 5.468, 5.274], [3.064, 0.186, 8.795], [5.895, 10.29, 14.484], [7.186, 9.444, 6.61], [8.165, 9.346, 13.472], [3.615, 10.419, 23.666], [0.0, 7.287, 20.003], [9.353, 9.01, 19.816], [8.852, 2.772, 21.664], [7.112, 7.979, 23.62], [7.117, 10.422, 23.668], [5.363, 4.02, 23.248], [5.469, 6.054, 19.248], [7.114, 1.362, 22.143], [1.58, 8.632, 17.969], [3.894, 4.105, 19.614], [3.613, 2.726, 23.615], [2.363, 0.982, 14.932], [3.618, 6.606, 22.142], [8.865, 0.242, 21.854], [4.138, 1.8, 15.153], [3.612, 5.17, 23.674], [7.402, 9.388, 19.578], [1.858, 2.766, 21.663], [0.118, 5.166, 23.678], [8.86, 8.02, 21.663], [5.367, 0.243, 21.851], [0.489, 2.729, 11.692], [8.349, 5.641, 17.695], [5.541, 2.602, 17.53], [2.144, 0.25, 18.857], [7.298, 6.45, 20.105], [8.546, 3.215, 18.241], [5.367, 9.271, 23.24], [5.36, 2.77, 21.66], [7.033, 4.079, 17.187], [7.113, 5.171, 23.678], [5.965, 1.243, 16.015], [5.633, 7.968, 18.482], [0.108, 2.724, 23.619], [8.862, 4.021, 23.253], [5.37, 9.863, 19.682], [5.366, 5.49, 21.858], [3.849, 1.158, 19.925], [7.114, 6.61, 22.148], [-0.028, 4.468, 20.118], [3.39, 9.254, 19.591], [1.868, 9.268, 23.241], [0.118, 6.604, 22.146], [7.232, 9.052, 17.43], [1.57, 2.306, 18.802], [1.874, 8.015, 21.656], [7.107, 2.728, 23.621], [3.622, 7.977, 23.614], [8.866, 5.494, 21.866], [1.995, 7.526, 19.496], [3.614, 1.357, 22.141], [1.834, 4.014, 19.688], [0.761, 2.114, 15.09], [7.695, 0.26, 16.523], [0.226, 10.489, 19.711], [0.123, 7.974, 23.613], [9.17, 8.77, 17.852], [1.866, 5.488, 21.856], [8.865, 9.273, 23.246], [2.306, 0.441, 16.914], [6.624, 1.221, 20.051], [0.116, 10.415, 23.672], [8.633, 4.822, 19.536], [5.303, 2.634, 19.532], [7.174, 2.902, 15.543], [1.863, 0.24, 21.852], [0.114, 1.356, 22.145], [1.864, 4.02, 23.248], [6.594, 4.207, 19.401], [5.367, 8.019, 21.656], [5.981, 7.951, 13.155], [3.409, 3.914, 16.818], [1.804, 5.741, 18.506], [3.735, 6.661, 20.102], [5.45, 10.361, 17.66], [-0.015, 5.017, 12.552], [5.459, 5.438, 17.335], [4.789, 1.191, 12.196], [3.884, 8.277, 16.495], [-0.053, 6.865, 16.807], [9.098, 3.045, 13.676], [8.032, 1.494, 9.927], [2.045, 4.805, 14.105], [9.902, 1.371, 17.252]]}, "run_times": ["melt and quench of 2 cells with the learned potential PET-MAD, 64 runs (158 atoms): 1,939 to 5,186 s each on 4 vCPUs (AMD EPYC, Intel Xeon).", "r²SCAN relaxation, 123 runs (158 atoms): 122 to 1,612 s each on 16 vCPUs (AMD EPYC, Intel Xeon).", "HSE06 single point, 4 runs (158 atoms): 371 to 1,193 s each on 16 vCPUs (AMD EPYC, Intel Xeon)."]}